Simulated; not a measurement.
{"property": "migration barrier of a dopant or an impurity", "host": "TaC", "host_structure": "rock-salt", "guest": "Ge", "defect": "Ge on a site of Ta, paired with a vacancy of Ta", "definition": "The highest point of the lowest path that was found on which the guest can travel without end in at least one direction, counted from the defect's lowest form (a form is a relaxed local minimum). As for diffusion in equilibrium, the path needn't pass through that form, though a guest that starts there has to get out of it first. Only paths on which the vacancy stays within 4.5 Å of the guest's site count, so the path has any way that the vacancy needs round the guest as well as their exchange. At most one host atom may be on a site of another element, and it has to stay near the guest. It leaves out the energy to form the vacancy.", "method": "Plane-wave PAW DFT in our DFT code, on the host's r²SCAN lattice, with the supercell fixed and all atoms free. Forms were relaxed from many starts and joined by climbing-image elastic bands, in r²SCAN at 420 eV, in 128 sites with 2×2×2 k-points. In all it took 46 relaxations and 69 bands in r²SCAN. r²SCAN's barrier is from single points on the deciding structures, at 520 eV with 4×4×4 k-points. It has no spin polarisation. There is no zero-point, thermal, spin–orbit or added dispersion term.", "known_errors": "r²SCAN missed 10 measured activation energies of solutes in Cu and Al by 0.23 eV on average (at worst 0.56 too low). No other host was checked. The search can miss a lower form or path. A second one, with other random starts and twice the effort, moved 3 of 97 barriers by over 0.1 eV. VASP, on the same structures, came within 0.02 eV of 18 r²SCAN barriers of closed-shell defects in hosts with a gap, on average, and 0.11 at worst.", "doubts": ["Some of these results are doubtful; see the notes after them."], "migration_barrier_eV": {"r2SCAN": 4.36}, "r2SCAN_barrier_is_for_travel": "in all three dimensions", "highest_hop_in_which_the_guest_moves": {"top_over_the_lowest_form_eV": {"r2SCAN": 1.27}, "top_over_its_own_lower_end_in_r2SCAN_as_relaxed_eV": 0.92}, "directions": {"about": "These are r²SCAN's as relaxed, and those by extent count from form A. Directions and planes are in the conventional cell, and stand for their equivalents, which together may span more dimensions than one path does. All but the lowest had a lighter search, and so are upper bounds.", "r2SCAN_barriers_by_extent_of_travel_eV": {"in all three dimensions": 4.19}}, "path": {"about": "Structures and energies here are r²SCAN's as relaxed, before the final single points, and energies count from form A. A letter stands for all of a form's copies by symmetry, and a hop may be taken either way. Up to five of the lowest forms are listed, with those on the path. Other atoms than those named may lie well off their sites.", "forms": {"A": {"r2SCAN_energy_eV": 0.0, "is": "Ge on a site of Ta, with a site of Ta empty 4.5 Å from its own. Nearest to the guest are 6 C at 2.06 to 2.22 Å."}, "B": {"r2SCAN_energy_eV": 0.31, "is": "Ge 0.3 Å from a site of Ta, with a site of Ta empty 3.2 Å from its own. Nearest to the guest are 4 C at 2.02 to 2.22 Å and 2 C at 2.48 Å."}, "C": {"r2SCAN_energy_eV": 1.98, "is": "Ge between the sites, which leaves two sites empty, 2.2 Å apart, and a host atom on another element's site. Nearest to the guest are 2 C at 1.97 to 2.00 Å."}, "D": {"r2SCAN_energy_eV": 2.35, "is": "Ge 0.4 Å from a site of Ta, with a site of Ta empty 4.5 Å from its own. Nearest to the guest are 2 C at 2.14 to 2.15 Å, 2 C at 2.36 Å and 1 C at 2.66 Å."}, "E": {"r2SCAN_energy_eV": 2.37, "is": "Ge between the sites, which leaves two sites empty, 3.2 Å apart. Nearest to the guest are 2 C at 1.92 to 1.97 Å."}}, "hops": [{"hop": 1, "between": ["B", "B"], "largest_moves": "Ta by 3.1 Å", "r2SCAN_energies_along_it_eV": [0.31, 0.76, 2.26, 3.74, 4.19, 3.95, 3.11, 1.41, 0.55, 0.31], "is_the_highest": true}, {"hop": 2, "between": ["B", "B"], "largest_moves": "Ge by 2.5 Å", "r2SCAN_energies_along_it_eV": [0.31, 0.49, 0.99, 1.23, 1.01, 0.47, 0.35]}], "a_sequence_of_hops_that_repeats": [1, 2], "at_the_highest_saddle": "Nearest to the guest are 3 C at 1.96 to 2.05 Å.", "r2SCAN_top_of_the_lowest_path_found_that_passes_through_A_as_relaxed_eV": 5.13}, "r2SCAN_as_relaxed_by_sites_in_the_supercell_eV": {"128": 4.19}, "structures": {"about": "The cells are the host's r²SCAN ones. The atoms are those within 4.5 Å of the guest, in Å from it, as r²SCAN relaxed them. The saddle needn't lie beside the lowest form.", "space_group": "Fm-3m (225)", "conventional_cell_ang": [[4.462, 0.0, 0.0], [0.0, 4.462, 0.0], [0.0, 0.0, 4.462]], "supercell_ang": [[0.0, 8.924, 8.924], [8.924, 0.0, 8.924], [8.924, 8.924, 0.0]], "lowest_form": ["Ge 0.00 0.00 0.00", "C 0.00 0.00 2.06", "C 0.00 2.21 -0.05", "C 0.00 0.00 -2.21", "C -2.21 -0.01 -0.05", "C 2.21 -0.01 -0.05", "C 0.00 -2.22 -0.05", "Ta -0.01 2.20 2.26", "Ta 2.24 2.23 -0.05", "Ta 2.20 -0.01 2.26", "Ta -2.21 0.00 2.26", "Ta 0.00 -2.21 2.26", "Ta -2.23 -2.24 -0.04", "Ta -2.24 2.24 -0.05", "Ta 2.24 -2.24 -0.04", "Ta 0.00 2.23 -2.30", "Ta -2.23 0.00 -2.29", "Ta 2.23 0.00 -2.30", "Ta 0.00 -2.24 -2.29", "C -2.23 2.22 2.19", "C 2.23 2.23 2.19", "C 2.23 -2.23 2.19", "C -2.23 -2.23 2.19", "C 2.24 2.23 -2.27", "C -2.24 2.23 -2.27", "C -2.23 -2.24 -2.27", "C 2.23 -2.24 -2.27", "Ta 0.00 4.49 -0.05", "Ta 4.50 -0.01 -0.05"], "highest_saddle": ["Ge 0.00 0.00 0.00", "C 0.22 -1.93 0.22", "C 0.21 0.28 -2.02", "C -2.02 0.28 0.21", "C 2.42 0.30 0.30", "C 0.30 0.30 2.42", "Ta 1.19 1.86 1.19", "C -0.05 2.71 -0.05", "Ta 0.24 -2.00 -2.10", "Ta -2.10 -2.00 0.24", "Ta -2.05 0.31 -2.05", "Ta 2.52 -1.94 0.22", "Ta 0.22 -1.94 2.52", "Ta 2.47 0.36 -2.00", "Ta -2.00 0.36 2.47", "Ta 0.26 2.56 -2.08", "Ta -2.08 2.56 0.26", "C -2.01 -1.95 -2.01", "Ta 2.60 0.12 2.60", "C 2.45 -1.93 -2.00", "C -2.00 -1.93 2.45", "C -2.04 2.53 -2.04", "C 2.46 -1.99 2.46", "C 2.44 2.52 -2.05", "C -2.05 2.52 2.44", "Ta 0.22 -4.17 0.22", "Ta 0.21 0.30 -4.28", "Ta -4.28 0.30 0.21", "C 2.58 2.50 2.58"]}, "notes_on_the_results": {"doubts": ["The lowest form has the vacancy as far from the guest as the definition allows, so they may repel, and be kept together only by the definition. r²SCAN's barrier counts from a separation of 4.5 Å, and leaves out any work to bring the vacancy there."]}, "warnings_in_any_run_including_those_set_aside": {"cutoff_below_recommended": "The cutoff of 420 eV is below the recommended 500 eV.", "neb_end_point": "The last end point has a residual force of 0.171 eV/Å, so the barrier from this end point is underestimated.", "barrier_in_doubt": "The path is highest at an end point, so it has no barrier, to the accuracy of force_tolerance."}, "run_times": ["a stretch of the search, which is many r²SCAN relaxations and elastic bands, in our DFT code, 9 runs (127 atoms): 2,353 to 7,080 s each on 16 vCPUs (AMD EPYC).", "r²SCAN single point, at the higher cutoff and on the finer mesh, in our DFT code, 3 runs (127 atoms): 284 to 396 s each on 16 vCPUs (AMD EPYC)."]}